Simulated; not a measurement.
{"material": "MgAg3", "structure_type": "space group Pm-3m", "space_group": "Pm-3m (221)", "method": "Plane-wave PAW DFT, on a perfect, fully ordered crystal. r²SCAN, PBEsol and RPBE each relaxed it at 0 K within its space group, and searched its primitive cell for a lower electronic or magnetic state. Each keeps its own lattice. The main method is r²SCAN, whose lattice and moments any further method takes, with no such search. Spin–orbit coupling is left out unless it's named. The linearised Boltzmann equation was solved with harmonic phonons and their couplings from density-functional perturbation theory. It leaves out thermal expansion, anharmonicity, defects, and scattering by other electrons or by spins. A mean resistivity is that of the mean conductivity. A mean free path is the Fermi surface's ρλ over the resistivity, unless it's weighted by the current.", "lab_check": "This method missed its lab check. At room temperature the main method differed from the measured phonon-limited resistivities of 10 compounds by a factor of 1.6 on average (7 too low). Studies of one compound can differ by 70%. It differed from 16 less certain values, most of which include defects' resistance, by a factor of 1.9 on average (15 too low).", "conventional_cell_by_method": {"r²SCAN": {"a_A": 4.1192}, "PBEsol": {"a_A": 4.0791}, "RPBE": {"a_A": 4.2201}}, "primitive_cell_in_r²SCAN": {"vectors_A": [[4.1192, 0.0, 0.0], [0.0, 4.1192, 0.0], [0.0, 0.0, 4.1192]], "fractional_sites": [["Mg", 0.0, 0.0, 0.0], ["Ag", 0.0, 0.5, 0.5], ["Ag", 0.5, 0.0, 0.5], ["Ag", 0.5, 0.5, 0.0]]}, "by_method": {"r²SCAN": {"resistivity_uohm_cm": {"295 K": 3.01, "373 K": 3.84, "673 K": 7.04}, "at_295_K": {"mean_free_path_nm": 28.6, "current_weighted_mean_free_path_nm": 29.4}, "on_the_0_K_Fermi_surface": {"electron_phonon_coupling": 0.2, "transport_coupling": 0.21, "log_mean_phonon_meV": 12.8, "squared_plasma_energy_eV2": 80.2}}, "PBEsol": {"resistivity_uohm_cm": {"295 K": 2.96, "373 K": 3.78, "673 K": 6.92}, "at_295_K": {"mean_free_path_nm": 29.0, "current_weighted_mean_free_path_nm": 29.8}, "on_the_0_K_Fermi_surface": {"electron_phonon_coupling": 0.181, "transport_coupling": 0.193, "log_mean_phonon_meV": 13.0, "squared_plasma_energy_eV2": 75.0}}, "RPBE": {"resistivity_uohm_cm": {"295 K": 3.27, "373 K": 4.18, "673 K": 7.63}, "at_295_K": {"mean_free_path_nm": 27.3, "current_weighted_mean_free_path_nm": 27.9}, "on_the_0_K_Fermi_surface": {"electron_phonon_coupling": 0.209, "transport_coupling": 0.207, "log_mean_phonon_meV": 12.1, "squared_plasma_energy_eV2": 73.1}}, "r²SCAN with spin–orbit coupling": {"resistivity_uohm_cm": {"295 K": 3.07, "373 K": 3.91, "673 K": 7.19}, "at_295_K": {"mean_free_path_nm": 28.1, "current_weighted_mean_free_path_nm": 29.0}, "on_the_0_K_Fermi_surface": {"electron_phonon_coupling": 0.201, "transport_coupling": 0.212, "log_mean_phonon_meV": 12.8, "squared_plasma_energy_eV2": 79.5}}}, "mean_resistivity_at_295_K": {"range_across_methods_as_percent_of_their_mean": 10.0, "over_copper's_in_the_same_functional": {"r²SCAN": 1.81, "PBEsol": 1.82, "RPBE": 1.75, "r²SCAN with spin–orbit coupling": 1.85}}, "convergence_in_r²SCAN_at_295_K": {"meshes": {"electrons": [16, 16, 16], "phonons": [4, 4, 4], "scattering": [16, 16, 16]}, "compared_with": "only a scattering mesh of half the divisions", "largest_change_of_the_resistivity_along_an_axis_percent": 1.1}, "run_times": ["r²SCAN relaxation of the crystal, with a search for lower electronic states, in the DFT code (4 atoms): 18 s on 32 vCPUs (AMD EPYC).", "PBEsol relaxation of the crystal, with a search for lower electronic states, in the DFT code (4 atoms): 12 s on 32 vCPUs (AMD EPYC).", "RPBE relaxation of the crystal, with a search for lower electronic states, in the DFT code (4 atoms): 15 s on 32 vCPUs (AMD EPYC).", "r²SCAN phonons and phonon-limited resistivity, in the DFT code, 2 runs (4 atoms): 39 to 46 s each on one H100.", "PBEsol phonons and phonon-limited resistivity, in the DFT code, 2 runs (4 atoms): 139 to 212 s each on 32 vCPUs (AMD EPYC).", "RPBE phonons and phonon-limited resistivity, in the DFT code (4 atoms): 28 s on one H100.", "r²SCAN with spin–orbit coupling phonons and phonon-limited resistivity, in the DFT code (4 atoms): 96 s on one H100.", "RPBE phonons and phonon-limited resistivity, in the DFT code (4 atoms): 131 s on 32 vCPUs (AMD EPYC).", "r²SCAN with spin–orbit coupling phonons and phonon-limited resistivity, in the DFT code (4 atoms): 2,268 s on 32 vCPUs (Intel Xeon)."]}